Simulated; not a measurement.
{"formula": "Sr4CaAu2O8", "space_group": "I4/mmm", "property": "electric field gradients and quadrupole couplings", "method": {"name": "r²SCAN", "program": "dft", "known_error": "These runs use's own PAW data, which differ from the ground state's."}, "notes": ["The gradients are for atoms at rest. Vzz is the tensor's principal value of largest size. A coupling is the size of eQVzz/h, for the isotope's tabulated quadrupole moment Q (Stone, IAEA, INDC(NDS)-0833, 2021).", "Spin–orbit coupling is left out, which can move the gradients at and beside Au. In our tests it moved some heavy elements' by next to nothing, and Bi's in Bi₂Se₃ by over half.", "The remaining notes are on the crystal's structure and ground state.", "In our tests on compounds of Rh, Ir, Pd, Pt or Au with oxygen or a halogen, the gap in r²SCAN was typically 30 to 50% narrower than HSE06's, which may itself be too wide."], "values": {"sites": {"Sr": {"Vzz_1e21_V_per_m2": 4.63, "asymmetry": 0.61, "isotope": "87Sr", "quadrupole_coupling_size_MHz": 34.2, "highest_NQR_line_MHz": 5.52}, "Ca": {"Vzz_1e21_V_per_m2": -0.65, "asymmetry": 0.0, "isotope": "43Ca", "quadrupole_coupling_size_MHz": 0.639, "highest_NQR_line_MHz": 0.137}, "Au": {"Vzz_1e21_V_per_m2": 18.5, "asymmetry": 0.0, "Vzz_axis": "along c", "isotope": "197Au", "quadrupole_coupling_size_MHz": 244, "highest_NQR_line_MHz": 122}, "O": {"Vzz_1e21_V_per_m2": 14.5, "asymmetry": 0.13, "isotope": "17O", "quadrupole_coupling_size_MHz": 8.96, "highest_NQR_line_MHz": 2.68}}}, "structure": {"cell": {"a": 8.222, "c": 6.491}, "sites": [["Sr", "8h", 0.2765, 0.2765, 0], ["Ca", "2a", 0, 0, 0], ["Au", "4d", 0, 0.5, 0.25], ["O", "16n", 0, 0.2533, 0.2351]], "relaxed_in": "r²SCAN", "starting_structure": "a calculated one, made by putting other elements into a structure from the Materials Project or the Crystallography Open Database and relaxing it with the learned potential PET-OMat"}, "ground_state": {"method": "r²SCAN", "program": "dft", "energy_above_hull_meV_per_atom": 42, "magnetic_order": "none"}, "notes_on_the_results": {"notes": ["By Löwdin's projections in the DFT code, Au's d orbitals hold 9.04 electrons, and dxy + dx²−y² − (dxz + dyz)/2 − dz² is −0.60, with z along the axis of Vzz. These counts move charge from anions to cations, so they compare only between sites with like neighbours, and to about 0.03 electron. A positive imbalance makes Vzz more positive, but uneven p orbitals, which aren't counted, often outweigh it.", "The gradient at Au is less sure than the known error says. Those of linear gold(I) were 11 to 38% too small, and those of square-planar gold(III) up to 1.9 mm/s off, most of all where the measured one is near zero."]}, "run_times": {"this_property": ["r²SCAN single point with electric field gradients (15 atoms, 192 k-points): 12 s on 4 vCPUs (Intel Xeon).", "r²SCAN single point (15 atoms, 192 k-points): 17 s on 4 vCPUs (AMD EPYC).", "Together these used 1.9 vCPU-minutes."]}}